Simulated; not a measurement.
{"formula": "La4FeZn", "space_group": "C2/c", "property": "plasma frequency and Fermi velocity", "method": {"name": "r²SCAN", "program": "The DFT code and BoltzTraP2 26.3.1", "known_error": "In our tests on 28 metals, its plasma frequencies missed the measured ones by 13% in the median and were mostly too high, most of all in the magnets Fe and FeSn, at 1.7 and 2.6 times the measured."}, "notes": ["BoltzTraP2 interpolated the bands from 3382 irreducible k-points. The sums over the Fermi surface are at 300 K, without spin–orbit coupling. The plasma frequency is Drude's, unscreened. All electrons are taken to have one mean free path λ, which isn't calculated. Correlations that make electrons heavier are left out.", "These are the figures of the magnetic order that is given, and can change much with that order.", "The remaining notes are on the crystal's structure and ground state.", "r²SCAN puts the magnetic metals Cr, Fe and Co too low in energy beside many of their compounds, so one that has been made can seem unstable, most of all where that element is among its competing phases.", "r²SCAN can give a metal moments that are too large, or that the real one lacks, and can choose the wrong order."], "structure": {"cell": {"a": 8.748, "b": 13.032, "c": 6.536, "beta": 105.96}, "sites": [["La", "8f", 0.1064, 0.1705, 0.0387], ["La", "8f", 0.2066, 0.4199, 0.4123], ["Fe", "4e", 0, 0.9996, 0.25], ["Zn", "4e", 0, 0.6266, 0.25]], "relaxed_in": "r²SCAN", "starting_structure": "a calculated one from the Alexandria database"}, "values": {"plasma_frequency_eV": 1.87, "rms_fermi_velocity_1e5_m_per_s": 2.05, "resistivity_times_mean_free_path_1e-16_ohm_m2": 31.5, "lowest_plasma_frequency_eV": 1.82, "highest_plasma_frequency_eV": 1.92, "resistivity_times_mean_free_path_along_best_axis_1e-16_ohm_m2": 30.1, "resistivity_times_mean_free_path_along_worst_axis_1e-16_ohm_m2": 33.6, "spin_polarisation_of_current_percent": 1}, "ground_state": {"method": "r²SCAN", "program": "dft", "energy_above_hull_meV_per_atom": 111, "magnetic_order": "ferromagnetic"}, "notes_on_the_results": {"notes": ["The plasma frequency is 1.92 eV at 12° from the normal to the ab plane, 1.87 along b and 1.82 at 12° from a, with a root mean square of 1.87.", "The resistivity times λ is 30.1 × 10⁻¹⁶ Ω m² along b, 31.0 at 2° from the normal to the ab plane and 33.6 at 2° from a, with a harmonic mean of 31.5.", "The mean plasma frequency is 1.33 eV for the majority spin and 1.32 eV for the minority spin, which add in squares. In these sums the two spins have 0.40 and 0.54 states per eV and atom, with root-mean-square velocities of 2.23 and 1.91 × 10⁵ m/s. With one relaxation time, the current's spin polarisation is 1%, in favour of the majority spin."]}, "run_times": {"this_property": ["r²SCAN single point with band energies, 14 runs (12 atoms, 320 k-points, spin-polarised): from 63 s (bands at 69 k-points) to 2.7 min (bands at 320 k-points) on 16 vCPUs (AMD EPYC), summing to 29 min.", "BoltzTraP2, band interpolation and Boltzmann transport, 4 runs (12 atoms): from 4 s (18 bands, 69 irreducible k-points) to 14 s (19 bands, 1,328 irreducible k-points) on 4 vCPUs (AMD EPYC), summing to 27 s.", "BoltzTraP2, band interpolation and Boltzmann transport (12 atoms, 19 bands, 3,382 irreducible k-points): 35 s on 32 vCPUs (AMD EPYC).", "Together these used 8.0 vCPU-hours."]}}